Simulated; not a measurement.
{"formula": "BaRuO3", "space_group": "P6_3/mmc", "property": "altermagnetism and spin splitting", "method": {"name": "r²SCAN", "program": "dft", "known_error": "Its classing of a given order agreed with a second analysis for all 137 antiferromagnets in our tests, and r²SCAN overstated the largest splitting by 40% in the one metal that we set against photoemission (Yang et al., arXiv:2405.12575)."}, "notes": ["These values belong to the calculated collinear order, which may well not be the real one, and another order would have others.", "A mean splitting is over a k-mesh with points where symmetry allows no splitting, which in our tests made it typically 5% too low, and can hide most of a small one.", "The search can miss an order that alternates from cell to cell, which would be no altermagnet. In our tests on 166 altermagnets that such a search had put below all other sorts of order, a missed one cut that lead by over 25% in a quarter of them, and lay below the altermagnet in two.", "The remaining notes are on the crystal's structure and ground state.", "Without a U, r²SCAN can turn an insulating oxide or halide with moments into a metal.", "r²SCAN can give a metal moments that are too large, or that the real one lacks, and can choose the wrong order."], "caution": "The crystal's structure or ground state is in some doubt; see the notes after the results.", "values": {"is_altermagnet": true, "largest_spin_moment_within_a_sphere_μB": 0.94, "wave_type": "g", "mean_splitting_in_the_top_1_eV_of_filled_states_eV": 0.019, "mean_splitting_in_the_bottom_1_eV_of_empty_states_eV": 0.003, "largest_splitting_in_those_filled_states_eV": 0.216, "largest_spin_polarisation_of_a_current_percent": 0, "is_clearly_below_other_sorts_of_order": null, "best_other_order_less_best_altermagnet_meV_per_magnetic_atom": 9.2}, "structure": {"cell": {"a": 5.748, "c": 9.54}, "sites": [["Ba", "2a", 0, 0, 0], ["Ba", "2c", "1/3", "2/3", 0.25], ["Ru", "4f", "1/3", "2/3", 0.6152], ["O", "6g", 0.5, 0, 0], ["O", "6h", 0.821, 0.642, 0.25]], "relaxed_in": "r²SCAN", "starting_structure": "a calculated one from the Materials Project"}, "ground_state": {"method": "r²SCAN", "program": "dft", "energy_above_hull_meV_per_atom": 0, "magnetic_order": "antiferromagnetic"}, "notes_on_the_results": {"notes": ["In the calculated order, spins are opposed in all of the Ru–Ru pairs at 2.57 Å. The real crystal's pattern can be another.", "It is an altermagnet, of g-wave type. No translation or inversion takes one spin's atoms to the other's, but a sixfold screw rotation does. So the two spins' bands are split, with a sign that changes across four surfaces through Γ. Of the orders that were searched, the best that isn't an altermagnet lies 9.2 meV per Ru higher.", "The splittings leave out spin–orbit coupling, and are between each band and the same band of the other spin at its k-point. The largest splitting found in the top 1 eV of the filled states is 0.22 eV, between −1.21 and −0.99 eV from the Fermi level, at a point near k = (0.42, 0, 0.14). Bands are paired in order of energy, which understates a splitting where they cross. By its symmetry, a current is unpolarised in every direction. Here k is in the reciprocal axes of the conventional cell.", "The remaining notes are on the crystal's structure and ground state.", "The Ru ions lie on a symmetry axis and, by a rough count from the net moment, may have their d level partly filled, and no run started from a Jahn–Teller distortion that alternates from ion to ion. So r²SCAN could have missed a gap that needs such a distortion, or an order of the orbitals or charges.", "The ground state leaves out spin–orbit coupling, which is strong on Ru, and can change or remove the moments, and with them the order and any gap."]}}